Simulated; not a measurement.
{"formula": "Tl3Mn2Cl7", "space_group": "I4/mmm", "property": "magnetocrystalline anisotropy and orbital moments", "method": {"name": "r²SCAN with spin–orbit coupling, in the projected form, by second variation", "program": "dft", "known_error": "On insulators with first-row d³ or high-spin d⁵ ions in our tests, it missed the measured anisotropy by up to 0.35 meV per magnetic atom. On eight of those in the DFT code, second variation missed by up to 0.13 meV, which was half of that crystal's measured value, and gave the wrong sign for one with a tiny anisotropy. r²SCAN has no unique form for spins that can tilt. On 60 random magnets with small cells, in the DFT code but with older PAW data and coarser k-meshes, the spin–orbit part in its multicollinear form, which we trust less, differed from the projected form's by a median of 21%, and had the other sign for 6. In the projected form, second variation came within 10% of self-consistent runs for 56 of the 58 of those that had both."}, "notes": ["With so heavy an element, second variation can be a third off a self-consistent result.", "The anisotropy is for 0 K, and includes the dipolar energy. We haven't tested the orbital moments against measurements.", "An element's sites are numbered as they come in the structure.", "The remaining notes are on the crystal's structure and ground state.", "In our tests on five chlorides and bromides, the gap in r²SCAN with a U was up to 1.5 eV too narrow.", "With spin–orbit coupling a gap in r²SCAN+U+rVV10 is usually too narrow, so it needn't be nearer the real one than the gap without.", "r²SCAN+U+rVV10 can choose the wrong magnetic order, or give one to a crystal that really has none."], "values": {"anisotropy_constant_MJ_per_m3": 0.028, "anisotropy_energy_meV_per_magnetic_atom": 0.027, "easy_axis": "c", "direction_is_clear_of_the_known_error": false, "orbital_moments_μB": {"spins along c": {"Mn": 0.005}, "spins along [110]": {"Mn": 0.005}}}, "structure": {"cell": {"a": 4.98, "c": 25.605}, "sites": [["Tl", "2a", 0, 0, 0], ["Tl", "4e", 0, 0, 0.182], ["Mn", "4e", 0, 0, 0.4006], ["Cl", "2b", 0, 0, 0.5], ["Cl", "4e", 0, 0, 0.3038], ["Cl", "8g", 0, 0.5, 0.0952]], "relaxed_in": "r²SCAN+U+rVV10 (U = 1.7 eV on Mn)", "starting_structure": "a calculated one from the Alexandria database"}, "ground_state": {"method": "r²SCAN+U+rVV10", "program": "dft", "energy_above_hull_meV_per_atom": 16, "magnetic_order": "antiferromagnetic"}, "notes_on_the_results": {"notes": ["In the calculated order, spins are opposed in all of the Mn–Mn pairs at 4.98 Å and in all at 5.09 Å. The real crystal's pattern can be another.", "Spin–orbit coupling is added to the collinear state by second variation. In r²SCAN the spin moments within atomic spheres are Mn ±4.36, Cl2 ±0.03 μB. This calculation leaves out the U, so its moments and gap differ from the ground state's. Without spin–orbit coupling, and on a rough k-mesh, the gap is about 3.5 eV.", "The easiest direction comes out as c. Spins along [110] cost 0.0274 meV per magnetic atom more, and along [1 −1 0], the hardest, 0.0281. The barrier between the first two is K = 0.0277 MJ/m³. K is less than semilocal functionals usually miss by in an insulator, so which direction is easier isn't settled. The order has less symmetry than the crystal, and this is for the domain whose spins are reversed by the shortest step along [1 −1 1] and kept by that along [111].", "In meV per magnetic atom, the energy along [110] less that along c is made of +0.0146 from spin–orbit coupling in second variation and +0.0128 from the dipolar fields between the atoms (without a sample's shape). Half the change in each element's spin–orbit energy is Tl +0.0109, Mn +0.0104, Cl −0.0061. That splits what two elements cause together equally between them, and would add up to the first part if second order were exact.", "Orbital moments are means over a site's atoms, projected on orthogonalised (Löwdin) atomic orbitals, in second variation, and positive where parallel to the atom's spin.", "The dipolar part is summed over the spin density of the run without spin–orbit coupling. It leaves out each atom's field on itself, taking an atom to be all the points that lie nearest to it. With touching spheres as the atoms, it would be +0.0132 meV per magnetic atom, in place of +0.0128.", "In its projected form, r²SCAN sees the spin density only along the direction that is being tested, so a tilt of the spins away from that direction has no exchange field.", "The finest k-mesh has 160 points, with a smearing of 0.05 eV. The directions are compared by their free energies at that smearing. The PAW data and the cutoff, of 528 eV, are the defaults of the DFT code."]}, "run_times": {"this_property": ["r²SCAN single point (24 atoms, 20 k-points, spin-polarised): 14 s on 8 vCPUs (Intel Xeon).", "NumPy and SciPy, dipolar sum over the spin density: 14 s on 8 vCPUs (Intel Xeon).", "r²SCAN single point with force-theorem magnetic anisotropy, continued from the converged state, 2 runs (24 atoms, 20 k-points, spin-polarised): 50 s and 2.5 min (160-point k-mesh for the non-self-consistent bands) on 8 vCPUs (Intel Xeon).", "Together these used 30 vCPU-minutes."]}}